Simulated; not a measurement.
{"formula": "PtAg2Au9", "space_group": "P4/mmm", "property": "orbital make-up of the electronic states", "method": {"name": "r²SCAN, with Löwdin's projections of the states", "program": "our DFT code", "known_error": "In our tests on 61 crystals, our DFT code and VASP agreed within 0.05 eV on a centre and 1 point on a share nine times in ten, but another choice of orbitals often changes a share by 10 to 60% of itself, and typically moves a centre by 0.1 eV, or by 0.3 for an early metal's d and 0.7 for a metal's p."}, "notes": ["Our DFT code projects the states on free atoms' orbitals, made orthogonal by Löwdin's method, and our own script averages over energy, so counts and shares are approximate.", "A shell's centre is the mean energy of the middle 80% of its filled states, over all its element's atoms, and its marks are the means around their 10% and 90% points. Its count includes its share of the bonds, so a formally empty shell has one too.", "Energies are from the Fermi level, and states are counted down to −12 eV. A shell may have gaps between its marks, so its centre is a mean and needn't be a level. Weight in a distant band can pull a mark far out, and the centre too.", "Densities of states are of both spins, and are converged to about 5%, except beside narrow peaks and in dips. Those at the Fermi level are averaged over about 0.1 eV, so beside a steep edge they take in its tail.", "These states are calculated without spin–orbit coupling, which would split Au 5d and Pt 5d."], "caution": "Some of these results are doubtful; see the notes after them.", "structure": {"cell": {"a": 4.11, "c": 12.266}, "sites": [["Pt", "1a", 0, 0, 0], ["Ag", "2g", 0, 0, 0.3309], ["Au", "1c", 0.5, 0.5, 0], ["Au", "2e", 0, 0.5, 0.5], ["Au", "2h", 0.5, 0.5, 0.3318], ["Au", "4i", 0, 0.5, 0.1638]], "relaxed_in": "r²SCAN", "starting_structure": "a calculated one from the Alexandria database"}, "values": {"filled_shells": {"Pt 5d": {"electrons_per_atom": 9.3, "centre_eV": -2.36, "lower_mark_eV": -5.5, "upper_mark_eV": -0.9}, "Ag 4d": {"electrons_per_atom": 9.9, "centre_eV": -4.55, "lower_mark_eV": -6.3, "upper_mark_eV": -2.8}, "Au 5d": {"electrons_per_atom": 9.8, "centre_eV": -4.22, "lower_mark_eV": -6.2, "upper_mark_eV": -2.2}}, "states_at_the_fermi_level_per_eV_per_atom": 0.24, "mean_states_per_eV_per_atom_in_ranges_from_the_fermi_level": {"−1.5 to 0 eV": 0.5, "−0.3 to 0 eV": 0.29, "0 to 0.3 eV": 0.24, "0 to 1.5 eV": 0.26}, "shares_at_the_fermi_level_percent": {"Au 5d": 25, "Pt 5d": 9, "Ag 4d": 2, "the rest": 63}, "states_at_the_fermi_level_per_eV_per_atom_of_its_element": {"Pt 5d": 0.25, "Ag 4d": 0.031, "Au 5d": 0.08}}, "ground_state": {"method": "r²SCAN", "program": "our DFT code", "energy_above_hull_meV_per_atom": 9, "magnetic_order": "none"}, "notes_on_the_results": {"notes": ["Within 1.5 eV of the Fermi level the density of states, per eV and atom and averaged over about 0.1 eV, is highest (0.86) at −1.10 eV. Within 1.5 eV of the Fermi level it is lowest (0.23) at +0.10 eV.", "The rest of the states lies in shells that aren't named, such as most elements' outer s, or in no orbital, as between the atoms. At the Fermi level it is so large that the named shells are a poor description. Most metals' empty p shells aren't projected on, so their neighbours' counts and shares take in part of that weight."]}, "run_times": {"this_property": ["Our DFT code, r²SCAN single point with density of states (12 atoms, 243 k-points, 1,536-point k-mesh for the density of states): 17 s on 16 vCPUs (AMD EPYC)."]}}